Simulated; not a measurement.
{"formula": "La2CuGaSe5", "space_group": "Cmc2_1", "property": "point defect", "of": {"defect": "Cu vacancy"}, "method": {"name": "DD-RSH-CAM supercell at one k-point, with the atoms held where r²SCAN+rVV10 left them after a search in PBEsol, and corrected for its size", "program": "VASP 6.6.1, with our DFT code for the band gap and the permittivities, and pydefect 0.10.1 for the correction"}, "notes": ["Charges from +1 to −1 were calculated, in a supercell of 54 atoms whose images lie 10.9 Å apart. There, at one mean-value k-point, away from Γ, VASP relaxed seven defect structures with PBEsol, and then, with r²SCAN+rVV10, the best at each charge that the defect held. A relaxation stops, often at its first step in the second functional, once it is predicted to gain under 4 meV more in the first or 8 meV in the second, and that gain is counted. One that runs out of steps may have up to 50 meV left. The size correction (after Kumagai and Oba) uses a static permittivity of 16.7 to 18.6 by axis.", "The remaining notes are on the crystal's structure and ground state.", "r²SCAN+rVV10 puts Cu's and Ag's filled d levels too high, so such a compound's gap is typically 0.6 to 1.1 eV too narrow, and can close."], "caution": "Some of these results are doubtful; see the notes after them.", "values": {"host_band_gap_eV": 1.61, "stable_charges": [0, -1], "transition_levels": [{"charges": "0/-1", "above_valence_band_eV": null, "below_conduction_band_eV": null}]}, "structure": {"cell": {"a": 4.085, "b": 17.989, "c": 11.919}, "sites": [["La", "4a", 0, 0.1174, 0], ["La", "4a", 0, 0.1323, 0.3838], ["Cu", "4a", 0, 0.2457, 0.6018], ["Ga", "4a", 0, 0.4259, 0.2312], ["Se", "4a", 0, 0.0434, 0.6251], ["Se", "4a", 0, 0.2933, 0.0264], ["Se", "4a", 0, 0.3136, 0.3373], ["Se", "4a", 0, 0.3614, 0.6894], ["Se", "4a", 0, 0.4992, 0.903]], "relaxed_in": "r²SCAN+rVV10", "starting_structure": "a calculated one from the Alexandria database"}, "ground_state": {"method": "r²SCAN+rVV10", "program": "our DFT code", "energy_above_hull_meV_per_atom": 43, "magnetic_order": "none"}, "notes_on_the_results": {"notes": ["VASP then ran DD-RSH-CAM on three of the defect's structures and on the perfect cell, with the atoms held. Those are the states that were stable in r²SCAN or might become so, and the hybrid hasn't tested any other charge. The valence-band top is the perfect cell's highest level, moved by r²SCAN's step from its k-point to the true top, and the gap of 1.6 eV is DD-RSH-CAM's by our DFT code. DD-RSH-CAM's share of exact exchange falls from 100% at short range to 11% at long range, which is the inverse of the crystal's electronic permittivity, and is half way between at 0.4 Å. In our tests DD-RSH-CAM gives Cu₂O its measured gap, but makes those of CuCl, CuBr and CuI 0.5 to 0.8 eV too wide.", "A carrier is widely spread in the hybrid. In so small a cell its exchange with itself and the size correction then make its level too deep, so that isn't settled. In our tests such acceptors came out 0.15 to 0.35 eV deeper than measured.", "As the Fermi level rises through the gap, the defect's charge goes from 0 to −1. (0/−1) isn't settled, and came out 0.22 eV above the valence-band top and 1.39 eV below the conduction-band bottom. No positive state was found to be stable in the gap (though the crossing (+1/0) lies only 0.06 eV inside the valence band).", "Counting from the valence-band top, the study from r²SCAN+rVV10's energies, in HSE06's gap of 1.4 eV, has (0/−1) shallow, about 0.03 eV from the valence-band top by a hydrogen-like model.", "At a charge of −1, its 3 nearest Se (at first 2.34 Å away) move about 0.05 Å inwards. At a charge of 0, with one unpaired electron, its 3 nearest Se (at first 2.34 Å away) move about 0.05 Å inwards.", "At a charge of +1, DD-RSH-CAM leaves a force of 1.2 eV/Å, net of any in the perfect cell, on an atom of a localised state that misses being stable by 0.06 eV, so that state might gain up to some tenths of an eV by relaxing. At a charge of 0 a carrier has a wide orbital, which in so small a cell gains up to 0.19 eV too much by exchange with itself, so it may be bound that much less.", "Much of the conduction-band bottom lies on La, whose 4f levels r²SCAN+rVV10 misplaces, so the defect's levels are less sure than usual."], "on_the_method": {"known_error": "This sort of defect wasn't checked systematically, but donors' levels deeper than 0.1 eV were 0.4 eV from measured ones on average, and anion vacancies' 0.2 eV."}}, "run_times": {"this_property": ["Our DFT code, r²SCAN DFPT permittivity and Born charges with their ground state (18 atoms, 81 k-points, 192-point k-mesh for the density and further k-points of its own for the field's response): 5.0 min on 16 vCPUs (Intel Xeon).", "Our DFT code, RPA@r²SCAN dielectric matrix at one q-point with its ground state (18 atoms, 3 k-points, 1,827 empty bands, 150 eV screening cutoff): 3.2 min on 16 vCPUs (Intel Xeon).", "Our DFT code, DD-RSH-CAM single point (18 atoms, 60 k-points): 9.3 min on 32 vCPUs (Intel Xeon).", "Our DFT code, r²SCAN single point, 2 runs (18 atoms): 20 s (24 k-points) and 55 s (120 k-points) on 4 vCPUs (AMD EPYC).", "Our DFT code, r²SCAN single point with band energies (18 atoms, 81 k-points, bands at 86 k-points): 35 s on 16 vCPUs (AMD EPYC).", "Our DFT code, r²SCAN single point with band energies, 2 runs (18 atoms, 81 k-points, bands at 4 k-points): 42 to 49 s each on 4 vCPUs (AMD EPYC).", "Our DFT code, HSE06 single point (18 atoms, 60 k-points): 5.3 min on 32 vCPUs (AMD EPYC).", "Our DFT code, r²SCAN DFPT Γ-point phonons, permittivity and Born charges with their ground state (18 atoms, 81 k-points, 192-point k-mesh for the density and further k-points of its own for the field's response): 5.6 min on 16 vCPUs (AMD EPYC).", "pydefect, finite-size charge corrections, 12 runs: 2 s each on 4 vCPUs (AMD EPYC), summing to 24 s.", "Its runs, timed or not, include those on the perfect crystal, and the semilocal search for the defect's structures."]}}